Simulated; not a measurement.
{"formula": "PtAu2", "space_group": "I4/mmm", "property": "Bader charges", "method": {"name": "r²SCAN, with Bader's analysis of the density", "program": "our DFT code", "known_error": "In our tests on over 100 crystals, our DFT code's and VASP's mean charges of an element differed by 0.01 e in the median, and by about 0.3 e at most, in perchlorates, where our DFT code's match a calculation with all the electrons."}, "notes": ["A Bader charge is not an oxidation state: in a salt it's usually smaller, and in an alloy it also counts how the atoms share the space.", "Our own script averages the atoms' charges, and gives any maximum of the density on a bond between two like atoms of a non-metal or metalloid to those atoms.", "Electrons between the atoms, as in an electride, count as an atom's unless the density has a maximum there.", "The values leave out spin–orbit coupling."], "caution": "The crystal's structure or ground state is in some doubt; see the notes after the results.", "values": {"mean_charges_e": {"Pt": -0.07, "Au": 0.04}, "mean_basin_volumes_Å3": {"Pt": 16.7, "Au": 16.7}}, "structure": {"cell": {"a": 2.862, "c": 12.228}, "sites": [["Pt", "2a", 0, 0, 0], ["Au", "4e", 0, 0, 0.3361]], "relaxed_in": "r²SCAN", "starting_structure": "a calculated one from the Alexandria database"}, "ground_state": {"method": "r²SCAN", "program": "our DFT code", "energy_above_hull_meV_per_atom": 31, "magnetic_order": "none"}, "notes_on_the_results": {"notes": ["The remaining notes are on the crystal's structure and ground state.", "Another structure of this formula, one from Alexandria in space group P-3m1, lies 18 meV per atom below the crystal."]}, "run_times": {"this_property": ["Our DFT code, r²SCAN single point with Bader charges (3 atoms, 4,096 k-points): 28 s on 4 vCPUs (Intel Xeon)."]}}